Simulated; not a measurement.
{"formula": "Fe3Sn2S2", "space_group": "R-3m", "property": "Mössbauer parameters", "of": {"nucleus": "119Sn"}, "method": {"name": "r²SCAN", "program": "dft", "known_error": "In our tests its isomer shifts missed 27 measured ones by 0.12 mm/s on average, and its splittings were typically a quarter off, and too large for tin(II)."}, "notes": ["The parameters are for atoms at rest. Velocities are for the γ ray of 23.87 keV. The splitting has the sign of eQVzz, for the excited level's tabulated quadrupole moment Q of −132 mb (Stone, IAEA, INDC(NDS)-0833, 2021). A site's number counts its element's sites in the structure's order.", "The hyperfine field rests on the calculated magnetic order, leaves out its orbital and dipolar parts, and isn't given as a value. At Sb in Pd₂MnSb it was 15% too large (Phys. Rev. C 13, OSTI 7362589).", "The isomer shift is against CaSnO₃ or SnO₂, from the density at the nucleus by a straight line that is fitted to the measured shifts of 27 sites. How well it ranks similar crystals hasn't been tested.", "Spin–orbit coupling is left out, which can move the gradients at and beside Sn. In our tests it moved some heavy elements' by next to nothing, and Bi's in Bi₂Se₃ by over half.", "The gradients are those of the magnetic state, whose order, uneven filling of the orbitals or slight distortion can give a site a gradient or an asymmetry that the structure's symmetry forbids.", "The remaining notes are on the crystal's structure and ground state.", "r²SCAN can give a metal moments that are too large, or that the real one lacks, and can choose the wrong order.", "r²SCAN puts the magnetic metals Cr, Fe and Co too low in energy beside many of their compounds, so this crystal's energy above the hull may be too high."], "values": {"sites": {"Sn1": {"isomer_shift_mm_per_s": 2.49, "quadrupole_splitting_mm_per_s": 2.41, "Vzz_1e21_V_per_m2": -29.1, "asymmetry": 0, "Vzz_axis": "along c", "contact_hyperfine_field_T": null}, "Sn2": {"isomer_shift_mm_per_s": 2.38, "quadrupole_splitting_mm_per_s": -3.24, "Vzz_1e21_V_per_m2": 39.1, "asymmetry": 0, "Vzz_axis": "along c (towards a neighbouring S)", "contact_hyperfine_field_T": null}}, "mean_isomer_shift_mm_per_s": 2.43}, "structure": {"cell": {"a": 5.5, "c": 13.636}, "sites": [["Fe", "9d", 0.5, 0, 0.5], ["Sn", "3a", 0, 0, 0], ["Sn", "3b", 0, 0, 0.5], ["S", "6c", 0, 0, 0.2839]], "relaxed_in": "r²SCAN", "starting_structure": "a calculated one from the Alexandria database"}, "ground_state": {"method": "r²SCAN", "program": "dft", "energy_above_hull_meV_per_atom": 111, "magnetic_order": "ferromagnetic"}, "notes_on_the_results": {"notes": ["At Sn1 the calculation gives a contact hyperfine field of +144.0 T, counted as positive along the crystal's net spin moment.", "At Sn2 the calculation gives a contact hyperfine field of +117.8 T, counted as positive along the crystal's net spin moment.", "By Löwdin's projections, Sn1's valence shell holds 1.67 s and 2.55 p electrons, of which the p orbital along the axis of Vzz holds 1.11 electrons, and the two across it 0.72 each on average; Sn2's valence shell holds 1.65 s and 2.71 p electrons, of which the p orbital along the axis of Vzz holds 0.58 electrons, and the two across it 1.06 each on average. These counts move charge from anions to cations, so they compare only between sites with like neighbours, and to about 0.03 electron. In our tests such counts followed large changes of a gradient, but not always those of about 10%. In a few test crystals an s electron was worth about +3.6 mm/s of shift, and a p electron −0.4."]}, "run_times": {"this_property": ["r²SCAN single point with electric field gradients, 2 runs (7 atoms, spin-polarised): 41 s (12×12×12 k-mesh) and 62 s (15×15×15 k-mesh) on 16 vCPUs (AMD EPYC).", "r²SCAN single point (7 atoms, 9×9×9 k-mesh, spin-polarised): 71 s on 4 vCPUs (AMD EPYC).", "Together these used 32 vCPU-minutes."]}}